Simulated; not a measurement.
{"material": "amorphous Zr₇₆Fe₂₄", "nominal_atomic_percent": {"Fe": 24.0, "Zr": 76.0}, "how_its_cells_were_made": "The learned potential PET-OMat-S 1.0 cooled 6 melts of about 100 atoms (starting temperature 1700 to 1900 K) at 13 to 15 K/ps, with its pressure corrected to DFT's, to 45% of their starting temperature, and then to 300 K in a few ps. VASP, in r²SCAN at one k-point, with collinear spin from a ferromagnetic start, then relaxed each glass's atoms and volume at 0 K. So fast a quench leaves more disorder than a real glass has, and the composition may really crystallise or unmix.", "cell": "Number 3 of 6. One cell's values scatter about the glass's.", "atoms_in_the_cell": {"Fe": 24, "Zr": 76}, "structure": {"method": "A learned potential's quench, relaxed in r²SCAN by VASP.", "cubic_cell_side_angstrom": 12.678, "positions_angstrom": {"Fe": [[2.46, 2.11, 2.32], [2.51, 1.48, 12.61], [2.58, 6.23, 0.56], [12.33, 8.6, 11.19], [11.71, 12.17, 2.77], [2.58, 3.25, 7.75], [6.36, 11.01, 7.38], [12.45, 4.97, 3.57], [5.24, 12.37, 5.81], [4.75, 6.83, 7.59], [4.07, 3.15, 0.84], [7.97, 7.33, 11.63], [10.44, 8.01, 6.88], [10.8, 3.78, 4.69], [1.89, 3.7, 4.26], [0.68, 2.54, 11.52], [4.09, 10.58, 1.27], [10.38, 12.14, 11.87], [2.86, 11.61, 9.48], [9.83, 2.57, 9.81], [0.68, 11.88, 8.55], [2.53, 9.23, 5.0], [4.64, 9.8, 6.28], [7.52, 1.15, 1.52]], "Zr": [[3.45, 7.23, 10.8], [3.96, 11.4, 11.59], [5.03, 1.99, 7.05], [5.78, 8.73, 12.15], [11.79, 1.07, 10.03], [11.15, 3.88, 12.1], [4.95, 7.74, 4.9], [1.43, 9.33, 9.59], [2.38, 5.66, 8.54], [5.47, 2.16, 11.65], [6.51, 5.43, 4.03], [10.4, 7.05, 12.13], [0.0, 7.03, 1.53], [4.77, 0.57, 1.55], [9.8, 8.58, 2.09], [12.47, 9.66, 6.76], [6.44, 6.65, 9.72], [0.91, 9.48, 3.04], [7.55, 2.82, 9.1], [4.04, 8.04, 1.98], [10.56, 10.37, 4.31], [8.82, 12.52, 9.62], [11.68, 7.4, 4.67], [6.84, 3.56, 1.67], [2.37, 7.98, 6.94], [6.85, 11.97, 12.16], [11.82, 10.26, 0.62], [9.24, 10.24, 7.11], [10.34, 2.76, 7.22], [8.79, 1.7, 12.06], [5.26, 5.5, 12.47], [0.7, 11.88, 4.79], [12.18, 7.07, 8.55], [4.03, 10.9, 3.85], [1.92, 6.66, 3.99], [2.69, 4.08, 11.35], [3.81, 4.89, 2.6], [9.25, 11.99, 1.66], [7.18, 10.35, 4.89], [10.07, 0.66, 4.62], [0.95, 11.94, 11.4], [6.61, 10.19, 1.97], [9.67, 5.65, 6.41], [0.56, 6.18, 11.3], [6.66, 4.94, 6.99], [0.08, 3.8, 9.17], [3.72, 4.69, 5.89], [8.05, 4.72, 11.77], [9.93, 2.59, 2.15], [8.24, 3.12, 4.88], [2.94, 11.61, 7.01], [1.92, 9.12, 0.04], [11.19, 10.46, 9.8], [3.01, 1.26, 4.82], [7.28, 6.94, 1.52], [2.59, 1.47, 9.61], [7.04, 8.13, 7.11], [6.94, 0.28, 3.79], [1.82, 12.08, 1.76], [9.34, 7.96, 9.29], [7.26, 9.95, 9.67], [9.81, 5.53, 2.75], [5.26, 2.69, 4.01], [4.81, 4.02, 9.28], [9.83, 5.07, 9.5], [5.59, 0.02, 9.25], [8.94, 9.85, 12.12], [0.92, 3.99, 1.35], [4.48, 9.45, 8.88], [8.55, 7.71, 4.57], [12.16, 1.09, 0.68], [0.01, 2.05, 3.75], [11.16, 12.46, 7.31], [0.75, 1.73, 6.81], [7.9, 0.51, 6.78], [0.32, 4.84, 6.23]]}}, "density": {"method": "The volume that VASP's r²SCAN gave after the learned potential's quench.", "known_error": "Against 31 measured amorphous metals it was 3% high on average, and its root-mean-square error in a change was 9%.", "g_per_cm3": 6.74}}